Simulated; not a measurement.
{"formula": "MgPd5P", "space_group": "P4/mmm", "property": "dilute substitutional solute", "of": {"solute": "Nb"}, "method": {"name": "r²SCAN supercell, relaxed in a fixed cell and corrected for its strain", "program": "dft", "known_error": "In pure non-magnetic metals, plain r²SCAN missed 22 measured heats of solution by 0.13 eV on average and up to 0.5, 32 changes of volume by 0.6 Å³ and up to 3.8, with transition metals' the worst, and 18 bindings with a vacancy by 0.07 eV and up to 0.2, and all three heats at saturation were 0.3 to 0.7 eV too high; no compound was checked."}, "notes": ["One atom of Nb took the place of one of Mg or P or Pd in a supercell of 56 atoms that repeats every 10.4 Å, and the atoms were relaxed in the fixed cell. Each of four unlike sites was calculated.", "An element's sites are numbered in the order in which the structure lists them."], "structure": {"cell": {"a": 3.907, "c": 6.91}, "sites": [["Mg", "1a", 0, 0, 0], ["Pd", "1c", 0.5, 0.5, 0], ["Pd", "4i", 0, 0.5, 0.2962], ["P", "1d", 0.5, 0.5, 0.5]], "relaxed_in": "r²SCAN", "starting_structure": "a calculated one from the Materials Project"}, "values": {"replaces": "Mg", "heat_of_solution_from_its_element_eV": -2.34, "chemical_potential_of_the_replaced_atom_for_that_heat_from_its_element_eV": -2.03, "heat_of_solution_at_saturation_eV": -1.03, "change_of_volume_Å3_per_solute_atom": -0.7}, "ground_state": {"method": "r²SCAN", "program": "dft", "energy_above_hull_meV_per_atom": 0, "magnetic_order": "none"}, "notes_on_the_results": {"notes": ["Its heat of solution on Mg is −2.34 eV, counted from bcc Nb (space group Im-3m), so dissolving it gives off heat. That is for the growth of the host that favours the solute most, with a chemical potential, counted from the element at 0 K, of −2.03 eV for Mg, in equilibrium with solid Pd₆P from the Materials Project and solid Pd₃P from the Materials Project. The heat would be 0.25 eV on P, 0.33 eV on Pd2 and 1.60 eV on Pd1, in the growth that favours each. So those differences needn't be site preferences. The Nb prefers the site of Mg to that of Pd2 by 3.06 eV where the host is grown poorest in Mg, the site of Mg to that of P by 2.31 eV where it is poorest in P, and the site of Mg to that of Pd2 by 1.63 eV where it is poorest in Pd. At saturation the heat on Mg is −1.03 eV, with chemical potentials, counted from the elements at 0 K, of −0.96 eV for Nb and −1.69 eV for Mg, in equilibrium with solid NbP from the Materials Project, solid NbPd₃ from the Materials Project and solid Pd₃P from the Materials Project. With little or no cost even then, it may dissolve far beyond the dilute limit, or form a compound that isn't listed.", "With the Nb on Mg, relaxing moves the nearest atoms: 12 Pd by 0.04 Å inwards. The Nb stays on the site, and as nearest neighbours has 12 Pd at 2.72 to 2.80 Å. By the cell's stress and the host's bulk modulus, each atom of Nb would shrink the crystal by 0.7 Å³, or 5% of a mean atom's volume. The Nb has next to no moment.", "On P the Nb would change the volume by +12.7 Å³, and has 8 Pd at 2.50 Å. On Pd2 it would change the volume by +5.4 Å³, and has 2 P at 2.52 Å, 7 Pd at 2.70 to 2.86 Å and 2 Mg at 3.04 Å. On Pd1 it would change the volume by +5.4 Å³, and has 8 Pd at 2.74 Å and 4 Mg at 2.94 Å.", "No site between the atoms was calculated. Each cell was relaxed again after the Nb had been pushed 0.3 Å off its place, so that no symmetry could hold it. That gained no more than 0.02 eV. A lower form may still have been missed. Zero-point motion and the entropy of vibrations are left out."]}, "run_times": {"this_property": ["Choice of a supercell: 2 s on 16 vCPUs (AMD EPYC).", "r²SCAN single point, 3 runs (7 atoms, 1,536 k-points): 18 to 22 s each on 4 vCPUs (AMD EPYC), summing to 58 s.", "r²SCAN single point, 8 runs (56 atoms): from 24 s (16 k-points, spin-polarised) to 3.8 min (192 k-points) on 16 vCPUs (AMD EPYC), summing to 9.3 min.", "r²SCAN relaxation in a fixed cell, 12 runs (56 atoms, 16 k-points): from 15 s (4 steps) to 83 s (6 steps) on 16 vCPUs (AMD EPYC), summing to 7.5 min.", "Together these used 4.6 vCPU-hours.", "Its runs, timed or not, include those on the perfect crystal, but not any shared ones behind its elements' energies and its competing phases."]}}